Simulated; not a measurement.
{"what": "the Si 2p and O 1s XPS lines at a defect", "defect": "a vacancy of O", "place": "2.2 Å into the amorphous SiO₂ from interface 1, the upper (001) face of Si under SiO₂", "stack": "HfO₂/SiO₂ on Si(001)", "series": ["XPS lines: the vacancy at site 220 in a stack of HfO₂/SiO₂ on Si(001), and in stacks of the same bonding, by the channel's share of Ge", "XPS lines: the vacancy at site 220 in a stack of HfO₂/SiO₂ on Si(001), and in stacks of the same bonding, by the high-κ layer's share of Zr"], "model": "The clean cell has 289 atoms and is 10.9 × 10.9 Å in the plane. It repeats 16 Å of Si, 6 Å of amorphous SiO₂, 10 Å of amorphous HfO₂ and 6 Å of amorphous SiO₂, with no vacuum. The cell is a periodic stack of 16 Å of Si(001), at its own r²SCAN lattice in the plane, and 10 Å of amorphous HfO₂, of about 9.5 g/cm³, with 6 Å of amorphous SiO₂ between them on each side. The channel's two faces have 24 Si–O and 4 Si–H bonds, and 2 Si–Si between their own atoms. The film has just enough oxygen to close every shell. The learned potentials NEP89 and PET-MAD melted the film and cooled it over about 160 ps, with restraints that kept the faces' chosen bonds, the layers and a small dipole, and kept it from crystallising. It was chosen from several such quenches for a clean gap and a weak field in the channel, in r²SCAN. r²SCAN made and undid 24 defects in it, to let it settle, and relaxed its atoms and its period. A real interface has many local structures, and this is only one model.", "method": "XPS binding energies by ΔSCF in VASP 6.6.1, with plane waves to 420 eV and PAW potentials, in the screened hybrid HSE06, the meta-GGA r²SCAN and the GGA PBEsol, each self-consistent. A binding energy is the total energy with one core electron taken from one atom, less the ground state's, with the atoms held. The valence electrons relax about the hole. The hole is spherical and has no spin, and the other core electrons are frozen, so there are no multiplets, spin–orbit splittings, satellites or widths. The structures were relaxed beforehand in our DFT code's HSE06. The runs have the one k-point (¼, ¼, ¼). The electron leaves the cell, and the hole's periodic images are removed by this study's own solution of Komsa and Pasquarello's model, with the layers' calculated optical permittivities. That leaves a lone hole at its nearest interface, with the thick layer on each side going on for ever, and with any layer of under 8.5 Å between them as it is. No layer has free carriers. The defect has the lowest form that a search found near its site, from starts that were built by rule or proposed by learned potentials. It's named as it was built, and its bonds show what it became. Only a few of the added and near atoms have a hole. Most near ones were picked for a bond to an added atom or for the largest change of their potential in our DFT code, so they aren't typical. Each charge has the spin that a search for lower electronic states found in our DFT code, and keeps it with the hole. Of the charges that stayed at the defect, those given are up to three that HSE06 has lowest as the Fermi level crosses the gap of Si, with the one at its top, and the neutral one of a bare O vacancy. None under −4 was tried, and those over +4 only for some impurities and added protons. The defect's own images are removed by that model too, with static permittivities, and its cell is lined up with the clean stack at the far atoms. The PAW files are H, Hf_sv_GW, O and Si_GW. VASP's warning from BRMIX comes once, as a charged cell's run starts from neutral atoms' densities, and is harmless there. Where mixing didn't settle, a run went on by direct minimisation, and any error from FEXCP is that first try's.", "known_errors": "Against measurements, this study's HSE06 values (r²SCAN's at metals) were off on average by 0.32 eV (28.4%) in 55 shifts of atoms at interfaces or defects (with the right sign in 50 of the 51 of 0.3 eV or more), 0.33 eV (12.1%) in 16 shifts between layers (with the right sign in 16 of the 16 of 0.3 eV or more) and 0.42 eV (42% of a typical shift of 1 eV) in 38 lines counted from another element's or from a metal's Fermi level. Our marks are 25% with nine right signs in ten for each of the first two groups, and 0.5 eV for the third. By those, the first misses. Without GeO₂'s values, whose miss led us to change Ge's PAW file, the first group was 0.29 eV (26.6%) off, and the first misses. 49 more measured values have no calculated one. A measured peak's assignment to a bonding is itself often inferred, and some were measured on another shell, as Ga's and Ge's 3d. Of the shifts in the first two groups, Si's 36 were 0.20 eV (10.8%) off; O's 12 were 0.50 eV (32.1%) off. As a test of the frozen core, HSE06's shifts between gas molecules were set against all-electron ΔSCF in PySCF: Si 2p was, on average over 5 shifts, 0.26 eV (12%) too large; O 1s was, on average over 15 shifts, 0.02 eV (1%) off. In r²SCAN, a cell of twice the area moved six shifts in three clean stacks by up to 0.04 eV (4% of a shift of 1 eV), and a 4 × 4 mesh of k-points by up to 0.01. A shift between two layers includes this model's interface dipole. Its error can only be judged from the band offsets, which have the functional's own error too. In our DFT code's HSE06 its barrier for holes from Si into amorphous SiO₂, as a mean over its interfaces, is 0.61 eV (14%) under the median of 4 laboratories' measurements. In our DFT code's HSE06 its barrier for holes from amorphous HfO₂ into amorphous SiO₂, as a mean over its interfaces, is 0.54 eV (53%) under the median of 2 laboratories' measurements. Over this study's defects the size checks average 0.02, 0.03 and 0.07 eV at charges 0, ±1 and ±2 (about 9, 3 and 6% of the initial-state changes), though far-reaching forms have none. At ±3 and ±4, where few have one, the correction for the defect's images averages 0.4 eV (25%). No higher charge has one, so those are the least sure. ", "notes": ["A hole and its periodic images can pull an empty level under the filled ones, and the lowest state then has electrons in that level, which sudden photoemission need not put there. Where that happened or was likely, or the run didn't settle, the value is instead that of the state which direct minimisation reaches from the ground state's orbitals, with no empty bands, of which VASP warns. That is so in PBEsol for O212 in the clean stack and O142 in the clean stack, and in r²SCAN and PBEsol for O247 in the clean stack.", "No value is given where the far atoms' levels don't move as a lone hole would move them, so that its images can't be removed. That is so in PBEsol for Si160 in charge 0."], "conventions": "A shift is positive where the binding energy is higher, and counts from a layer's mean line in the clean stack: Si 2p from that of the Si and O 1s from that of the amorphous SiO₂ between interfaces 1 and 2. A mean line is that of the layer's regular inner atoms, with their mean initial state and the mean screening of up to three of them. A shift's initial-state part is that of the core's Kohn–Sham level in the ground state, and its final-state part is the rest, which comes from how the hole is screened. Each binding energy is calculated as a difference from the same line in a gas, and put on an absolute scale by the measured Si 2p at 107.3 eV in SiH₄ (as given in Ozaki, arXiv:1607.05544, 2016) and O 1s at 539.9 eV in H₂O (as given in Huang, J. Chem. Theory Comput., 20, 7990, 2024). A shift uses no measured value. The valence edge of Si is its bulk's, at the layer's middle in the clean stack, in each functional's own bands, and a crystal's includes spin–orbit coupling. Its distance from this cell's last filled level is our DFT code's, with r²SCAN's for PBEsol. A measurement from the Fermi level is higher by that level's height over the edge. An IAO charge is an atom's charge in our DFT code's intrinsic atomic orbitals, in HSE06, without the hole. Atoms keep their numbers in the clean stack. A depth counts from the plane that divides two layers, which an interface's own atoms can lie on either side of. Interface 1 is the upper (001) face of Si under SiO₂. Interface 2 is the first interface of SiO₂ with HfO₂. Interface 3 is the second interface of SiO₂ with HfO₂. Interface 4 is the lower (001) face of Si under SiO₂. Added atoms follow the last. A change is an atom's binding energy with the defect, less its own in the clean stack. Places in Å count from the defect's centre, with z across the layers. A size check is what a cell of twice the area, relaxed again, would add to a line's initial-state part, going by the potential at that atom in our DFT code's HSE06. The values don't include it.", "mean_lines_of_the_clean_stack": [{"line": "Si 2p", "layer": "Si", "inner_atoms": 64, "of_which_a_hole_counts_in_the_mean": 1, "shift_eV": "the zero", "Si 2p binding energy from the valence edge of Si, eV": {"HSE06": 99.13, "r²SCAN": 99.28, "PBEsol": 99.59}, "standard_deviation_of_their_initial_state_shifts_in_PBEsol_eV": 0.07, "slope_of_the_layer's_initial_state_shifts_along_z_in_PBEsol_eV_per_nm": 0.03, "part of the line that is screening by the other layers, in the continuum model, eV": 0.02}, {"line": "Si 2p", "layer": "amorphous SiO₂ between interfaces 1 and 2", "inner_atoms": 9, "of_which_a_hole_counts_in_the_mean": 3, "shift_eV": {"HSE06": 3.74, "r²SCAN": 3.83, "PBEsol": 3.45}, "Si 2p binding energy from the valence edge of Si, eV": {"HSE06": 102.87, "r²SCAN": 103.11, "PBEsol": 103.04}, "standard_deviation_of_their_initial_state_shifts_in_PBEsol_eV": 0.21, "slope_of_the_layer's_initial_state_shifts_along_z_in_PBEsol_eV_per_nm": -0.34, "part of the line that is screening by the other layers, in the continuum model, eV": -0.54}, {"line": "O 1s", "layer": "amorphous SiO₂ between interfaces 1 and 2", "inner_atoms": 14, "of_which_a_hole_counts_in_the_mean": 3, "shift_eV": "the zero", "O 1s binding energy from the valence edge of Si, eV": {"HSE06": 531.96, "r²SCAN": 532.28, "PBEsol": 532.44}, "standard_deviation_of_their_initial_state_shifts_in_PBEsol_eV": 0.16, "slope_of_the_layer's_initial_state_shifts_along_z_in_PBEsol_eV_per_nm": -0.34, "part of the line that is screening by the other layers, in the continuum model, eV": -0.54}, {"line": "O 1s", "layer": "amorphous HfO₂", "inner_atoms": 27, "of_which_a_hole_counts_in_the_mean": 3, "shift_eV": {"HSE06": -1.33, "r²SCAN": -1.4, "PBEsol": -1.32}, "O 1s binding energy from the valence edge of Si, eV": {"HSE06": 530.63, "r²SCAN": 530.88, "PBEsol": 531.12}, "standard_deviation_of_their_initial_state_shifts_in_PBEsol_eV": 0.23, "slope_of_the_layer's_initial_state_shifts_along_z_in_PBEsol_eV_per_nm": 0.02, "part of the line that is screening by the other layers, in the continuum model, eV": 0.01}, {"line": "Si 2p", "layer": "amorphous SiO₂ between interfaces 3 and 4", "inner_atoms": 8, "of_which_a_hole_counts_in_the_mean": 3, "shift_eV": {"HSE06": 3.92, "r²SCAN": 4.01, "PBEsol": 3.61}, "Si 2p binding energy from the valence edge of Si, eV": {"HSE06": 103.06, "r²SCAN": 103.29, "PBEsol": 103.2}, "standard_deviation_of_their_initial_state_shifts_in_PBEsol_eV": 0.54, "slope_of_the_layer's_initial_state_shifts_along_z_in_PBEsol_eV_per_nm": -0.11, "part of the line that is screening by the other layers, in the continuum model, eV": -0.56}, {"line": "O 1s", "layer": "amorphous SiO₂ between interfaces 3 and 4", "inner_atoms": 16, "of_which_a_hole_counts_in_the_mean": 3, "shift_eV": {"HSE06": 0.06, "r²SCAN": 0.05, "PBEsol": 0.03}, "O 1s binding energy from the valence edge of Si, eV": {"HSE06": 532.02, "r²SCAN": 532.33, "PBEsol": 532.47}, "standard_deviation_of_their_initial_state_shifts_in_PBEsol_eV": 0.33, "slope_of_the_layer's_initial_state_shifts_along_z_in_PBEsol_eV_per_nm": -0.11, "part of the line that is screening by the other layers, in the continuum model, eV": -0.53}], "the_same_atoms_in_the_clean_stack": [{"atom": "Si160", "place": "2.4 Å into the amorphous SiO₂ from interface 1", "bonds_angstrom": {"O106": 1.606, "O220": 1.614, "O169": 1.62, "O236": 1.63}, "iao_charge": 1.84, "Si 2p shift, eV": {"HSE06": 3.75, "r²SCAN": 3.84, "PBEsol": 3.46}, "parts_of_PBEsol's_shift_eV": {"initial_state": 1.46, "final_state": 2.0}}, {"atom": "Si251", "place": "2.3 Å into the amorphous SiO₂ from interface 1", "bonds_angstrom": {"O289": 1.599, "O105": 1.616, "O220": 1.618, "O237": 1.633}, "iao_charge": 1.84, "Si 2p shift, eV": {"HSE06": 3.85, "r²SCAN": 3.94, "PBEsol": 3.55}, "parts_of_PBEsol's_shift_eV": {"initial_state": 1.55, "final_state": 2.0}}, {"atom": "O236", "place": "2.9 Å into the amorphous SiO₂ from interface 1", "bonds_angstrom": {"Si160": 1.63, "Si119": 1.634}, "bond_angles_degrees": [135], "iao_charge": -0.92, "O 1s shift, eV": {"HSE06": 0.02, "r²SCAN": 0.01, "PBEsol": 0.02}, "parts_of_PBEsol's_shift_eV": {"initial_state": -0.03, "final_state": 0.05}}], "with_the_defect": [{"charge": "0", "net_spin_moment_mu_B": 0, "Fermi levels at which our DFT code's HSE06 has it lowest of the charges that stayed at the defect, in eV over the valence edge of Si where that layer comes nearest, in a gap of 1.13 eV": [0.0, 1.13], "place": "2.2 Å into the amorphous SiO₂ from interface 1", "new_bonds_angstrom": {"Si160–Si251": 2.51}, "atoms_with_a_hole": [{"atom": "Si160", "which": "1.2 Å from the defect's centre", "place": "2.4 Å into the amorphous SiO₂ from interface 1", "bonds_angstrom": {"O106": 1.614, "O169": 1.632, "O236": 1.664, "Si251": 2.512}, "iao_charge": 1.39, "Si 2p shift, eV": {"HSE06": 3.08, "r²SCAN": 3.1}, "change_eV": {"HSE06": -0.67, "r²SCAN": -0.74}, "size_check_eV": -0.04}, {"atom": "Si251", "which": "1.4 Å from the defect's centre", "place": "2.4 Å into the amorphous SiO₂ from interface 1", "bonds_angstrom": {"O289": 1.62, "O105": 1.633, "O237": 1.669, "Si160": 2.512}, "iao_charge": 1.38, "Si 2p shift, eV": {"HSE06": 3.18, "r²SCAN": 3.22, "PBEsol": 2.9}, "parts_of_PBEsol's_shift_eV": {"initial_state": 1.46, "final_state": 1.44}, "change_eV": {"HSE06": -0.66, "r²SCAN": -0.72, "PBEsol": -0.65}, "parts_of_PBEsol's_change_eV": {"initial_state": -0.09, "final_state": -0.56}, "size_check_eV": -0.04}, {"atom": "O236", "which": "2.6 Å from the defect's centre", "place": "2.9 Å into the amorphous SiO₂ from interface 1", "bonds_angstrom": {"Si119": 1.647, "Si160": 1.664}, "bond_angles_degrees": [139], "iao_charge": -0.91, "O 1s shift, eV": {"HSE06": -0.36, "r²SCAN": -0.38, "PBEsol": -0.36}, "parts_of_PBEsol's_shift_eV": {"initial_state": -0.11, "final_state": -0.25}, "change_eV": {"HSE06": -0.38, "r²SCAN": -0.38, "PBEsol": -0.38}, "parts_of_PBEsol's_change_eV": {"initial_state": -0.08, "final_state": -0.3}, "size_check_eV": 0.04}], "near_atoms_angstrom": {"Si160": [-0.87, 0.8, 0.23], "Si251": [1.21, -0.6, 0.18], "O106": [-1.05, 1.47, -1.22], "O105": [1.44, -1.12, -1.36], "O289": [0.81, -1.86, 1.12], "O169": [-0.37, 1.88, 1.36], "O236": [-2.43, 0.46, 0.69], "O237": [2.72, -0.02, 0.59], "Si282": [-0.07, 1.65, 2.93], "Si95": [-0.53, 2.12, -2.62], "Si94": [2.2, -0.55, -2.69], "O190": [1.36, 1.02, 3.3], "O101": [-3.44, -0.2, -1.51], "Si119": [-3.81, -0.19, 0.06], "O127": [-1.2, 0.65, 3.56], "Si138": [1.01, -2.88, 2.34], "O99": [0.6, 3.19, -2.14]}, "PBEsol's initial-state changes of the near atoms' lines, with no hole, eV": {"Si160 2p": -0.11, "Si251 2p": -0.09, "O106 1s": 0.02, "O105 1s": 0.1, "O289 1s": 0.12, "O169 1s": 0.02, "O236 1s": -0.08, "O237 1s": -0.04, "Si282 2p": -0.04, "Si95 2p": -0.02, "Si94 2p": 0.06, "O190 1s": -0.01, "O101 1s": -0.06, "Si119 2p": 0.08, "O127 1s": -0.01, "Si138 2p": 0.06, "O99 1s": 0.0}}], "agreement_of_the_functionals_on_the_changes": {"margin": 0.1, "all methods": {"on_each_atom's_sign": {"agree": 3, "disagree": 0}, "on_each_pair's_order": {"agree": 2, "disagree": 0, "too_close_to_tell": 1}}, "r²SCAN against HSE06": {"on_each_atom's_sign": {"agree": 3, "disagree": 0}, "on_each_pair's_order": {"agree": 2, "disagree": 0, "too_close_to_tell": 1}, "mean_difference": -0.0433, "mean_absolute_difference_as_percent_of_the_mean_size": 7.6, "mean_absolute_difference_in_changes_between_atoms_as_percent_of_their_mean_size": 24.1}, "PBEsol against HSE06": {"on_each_atom's_sign": {"agree": 2, "disagree": 0}, "on_each_pair's_order": {"agree": 1, "disagree": 0}, "mean_difference": 0.005, "mean_absolute_difference_as_percent_of_the_mean_size": 1.0, "mean_absolute_difference_in_changes_between_atoms_as_percent_of_their_mean_size": 3.6}}, "median minutes for one hole on 32 CPUs, with each functional starting from the last one's orbitals": {"PBEsol": 8.8, "r²SCAN": 9.7, "HSE06": 67.1}, "run_times": ["single points of the ground state in VASP, in PBEsol, then r²SCAN, then HSE06, 2 runs (288 to 289 atoms): 4,822 to 5,614 s each on 32 vCPUs (AMD EPYC).", "single points with a core hole in VASP, in PBEsol, then r²SCAN, then HSE06, 21 runs (288 to 289 atoms): 2,633 to 15,198 s each on 32 vCPUs (AMD EPYC, Intel Xeon).", "single points with a core hole and no empty bands in VASP, from PBEsol's ground state, in PBEsol, 2 runs (289 atoms): 445 to 463 s each on 32 vCPUs (AMD EPYC).", "single points with a core hole and no empty bands in VASP, from PBEsol's ground state, in PBEsol, then r²SCAN (289 atoms): 1,082 s on 32 vCPUs (AMD EPYC)."]}